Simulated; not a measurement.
{"material": "amorphous SiO₂/largely crystalline HfO₂ with an oxide layer of 75% Al and 25% Ba", "family": "dipole layers between amorphous silica and largely crystalline hafnia", "design": {"dopant": "Ba", "codopant": "Al", "share": 75}, "added_cations_1e14_per_cm2": {"Al": 5.44, "Ba": 1.81}, "method": "Learned potentials made this structure. NEP89 quenched the two films, and PET-MAD relaxed them, and then, with every mass set to 25 u, melted the middle of the stack at 5000 K, held it at 3200 K for 4.5 ps, cooled it to 1400 K in 9 ps and then to 100 K, and relaxed it. r²SCAN at 500 eV (PAW, Γ point, dipole correction) then relaxed it for up to 12 steps, towards 0.12 eV/Å. Atoms tagged 0 stayed where the potentials put them, and those tagged 2 moved as one body. The undoped stacks' and crystalline oxides' values were calculated beforehand in the DFT code, with the same PAW files. A threshold shift is the vacuum step of a blank, which is the same stack with a layer of HfO₂, less this stack's.", "check_against_measurements": "This method missed its check: for six elements, differences between mean shifts were 0.32 V off, where 0.25 was allowed and predicting no change gives 0.44. That supports a large change's direction, and not its size. The other quantities are unchecked. Measured with Al alone, in other stacks: +40 mV for each 10¹⁴/cm² (Suarez-Segovia et al., IEEE Electron Device Letters), and +0.12 V for 0.56 nm of its oxide (Zheng et al., IEEE Transactions on Electron Devices, 2022). No measured shift was compared for Ba.", "limits": "There is no silicon channel, gate metal or fixed charge, and the layer was put at the interface by hand. The potentials have no explicit long-range electrostatics. PET-MAD's energies favour large dipoles more than r²SCAN's do, so it probably exaggerates differences between layers. The slab's free faces can set its gap. The melt's height is fixed by an assumed volume for each oxide, which the added thickness mostly repeats.", "note": "This is one small glass. Its step scatters from glass to glass by 0.6 to 1.2 V, depending on the layer, so only the mean of many is a prediction. A state's shares are as the DFT code divides it among the atoms, and another division would give other shares.", "zero_of_the_shifts": "The blank only adds HfO₂ to HfO₂, which should shift nothing, yet its vacuum step lies 0.26 ± 0.05 V from that of the stack with no layer, for an unknown cause. So the zero of these shifts is unsure by about that much, and those from the blank were mostly more negative than the measured ones.", "threshold_shift_of_all_cells_V": {"mean": -0.43, "standard_error": 0.08, "cells": 127, "mean_from_the_stack_with_no_layer": -0.165}, "r2SCAN": {"vacuum_step_hafnia_less_silica_eV": -1.352, "slab_gap_eV": 3.87, "highest_filled_state_shares": {"Si": 0.01, "O": 0.96, "Hf": 0.02, "Ba": 0.0, "Al": 0.01}, "lowest_empty_state_shares": {"Si": 0.0, "O": 0.4, "Hf": 0.6, "Ba": 0.0, "Al": 0.0}, "threshold_shift_V": 0.391, "largest_force_left_eV_per_angstrom": 0.092, "dopants": {"Al": {"effective_coordination_number": 4.22, "oxygen_bond_angstrom": 1.793, "share_of_its_oxygens_on_Si": 0.32, "share_of_its_oxygens_on_Hf": 0.68}, "Ba": {"effective_coordination_number": 3.65, "oxygen_bond_angstrom": 2.67, "share_of_its_oxygens_on_Si": 0.29, "share_of_its_oxygens_on_Hf": 0.57}}, "Si_O_Si_bridges": 43, "oxygens_on_one_Si": 10, "O_O_bonds": 0}, "structure_from_the_learned_potentials": {"cell_angstrom": [10.5, 10.5, 29.0], "elements": "Si O Si O O Si Si O Si O O O O Si O Si O O O O Si O Si O O Si Si Si O O O O Si O O Si O O O Si O O O Si O Si O O O O O O O Si Si O O O O O O O Si Si Si O Si O O Si O O Hf Hf Hf Hf Hf O O O Hf Hf O Hf Hf O O O O O O Hf O O O O O O Hf Hf O Hf O O O O O O Hf O O O Hf O Hf O Hf Hf O O O O O Hf O Hf O O O O O Hf Hf O Hf Hf O O O O O O O O Ba Al O O O Al O Al Al Al Ba O O O O O Al O O", "tags": "1111001010010000000001011110000101010010101000101011001100011111111100112221222221112211211212121111121211121212221211212212121212211221211121221111111111111111111", "positions_angstrom": [[7.01, 4.735, 9.133], [4.553, 4.21, 11.695], [0.645, 1.433, 11.409], [1.04, 1.348, 14.915], [0.617, 8.298, 5.838], [5.634, 7.336, 8.519], [3.627, 1.146, 11.791], [6.863, 6.361, 8.969], [10.39, 7.425, 11.343], [8.092, 10.269, 7.915], [0.619, 5.64, 5.974], [4.854, 8.008, 9.833], [3.835, 1.949, 5.348], [0.667, 4.243, 6.804], [4.625, 6.351, 7.693], [8.202, 0.136, 6.32], [4.425, 3.103, 7.59], [7.179, 9.641, 5.508], [0.771, 4.534, 8.403], [8.822, 2.155, 8.549], [4.677, 1.736, 8.428], [5.504, 4.373, 9.448], [8.435, 2.931, 7.182], [2.242, 8.865, 9.878], [7.242, 3.127, 12.31], [2.387, 7.885, 13.284], [4.102, 4.037, 10.14], [1.352, 7.004, 6.434], [7.817, 1.752, 6.197], [5.42, 7.312, 5.347], [9.778, 3.491, 6.482], [1.006, 7.813, 12.485], [3.579, 0.453, 5.991], [9.119, 2.628, 15.179], [2.006, 3.444, 6.372], [3.669, 8.86, 10.626], [9.753, 10.49, 5.84], [1.272, 7.04, 8.068], [3.571, 8.21, 12.155], [5.799, 8.831, 5.913], [4.044, 10.426, 10.732], [2.869, 7.014, 5.886], [2.195, 2.019, 11.523], [7.788, 0.97, 8.963], [6.238, 1.427, 8.752], [0.658, 9.84, 6.336], [8.066, 4.077, 10.182], [2.009, 0.063, 5.782], [2.908, 5.097, 9.697], [0.725, 9.852, 7.945], [7.942, 1.168, 10.584], [9.063, 7.027, 12.118], [3.978, 0.544, 7.569], [3.627, 3.347, 6.194], [9.975, 1.247, 15.252], [10.218, 8.662, 10.26], [5.976, 8.555, 7.506], [4.214, 4.76, 5.595], [7.401, 4.099, 7.705], [2.701, 6.577, 14.142], [7.095, 1.078, 16.545], [3.93, 2.393, 9.776], [5.585, 3.219, 12.559], [1.456, 5.768, 9.198], [8.311, 2.722, 11.129], [6.917, 4.102, 16.28], [0.818, 9.616, 9.534], [5.312, 3.592, 14.069], [4.566, 9.791, 5.43], [4.319, 6.324, 6.09], [0.597, 0.657, 9.984], [0.615, 6.203, 10.49], [6.832, 4.396, 22.121], [9.42, 2.643, 23.22], [4.169, 9.645, 23.213], [0.531, 4.423, 18.128], [9.422, 9.643, 23.217], [8.273, 0.896, 23.645], [5.423, 6.144, 21.637], [2.702, 6.145, 21.832], [1.586, 4.396, 22.124], [3.316, 5.98, 19.696], [9.738, 1.114, 19.397], [8.528, 2.769, 19.562], [9.419, 6.142, 23.219], [5.463, 4.399, 23.596], [2.144, 9.125, 14.451], [6.776, 2.697, 18.379], [0.213, 7.898, 23.586], [2.282, 5.71, 18.081], [2.206, 10.106, 17.6], [1.586, 7.896, 22.116], [3.855, 7.914, 16.42], [8.272, 4.396, 23.648], [6.52, 8.756, 15.7], [0.212, 4.391, 23.594], [5.093, 1.776, 12.066], [9.21, 8.045, 16.199], [2.647, 6.009, 16.096], [8.212, 9.722, 16.13], [2.604, 7.92, 19.943], [6.835, 7.891, 22.118], [1.874, 0.726, 19.964], [2.699, 2.648, 21.836], [4.312, 1.156, 19.118], [4.691, 5.369, 16.326], [0.993, 4.822, 16.159], [0.174, 2.638, 21.638], [2.913, 2.596, 19.552], [7.953, 6.142, 21.826], [4.934, 6.525, 18.764], [5.42, 2.654, 21.637], [6.836, 0.896, 22.118], [2.699, 9.646, 21.825], [8.832, 9.749, 19.758], [5.462, 0.897, 23.585], [6.193, 0.689, 18.345], [3.221, 9.764, 19.36], [8.273, 7.889, 23.645], [9.984, 0.619, 16.805], [7.948, 2.648, 21.831], [3.022, 7.9, 23.643], [7.287, 0.821, 20.044], [4.17, 2.647, 23.222], [9.646, 4.389, 19.864], [1.583, 0.896, 22.118], [9.207, 3.31, 17.702], [3.022, 0.894, 23.644], [1.457, 2.48, 18.163], [0.171, 9.647, 21.632], [5.463, 7.896, 23.589], [5.678, 7.819, 17.274], [5.935, 4.671, 18.086], [3.022, 4.399, 23.653], [4.171, 6.146, 23.222], [8.448, 6.086, 19.523], [5.422, 9.642, 21.63], [6.835, 6.056, 14.228], [9.917, 2.577, 11.517], [1.866, 4.356, 20.058], [0.178, 6.141, 21.639], [7.602, 9.611, 18.154], [0.213, 0.891, 23.592], [7.945, 9.643, 21.836], [9.318, 5.326, 14.4], [1.717, 0.27, 13.764], [7.075, 4.574, 19.94], [1.358, 7.624, 16.527], [5.007, 9.372, 18.394], [7.936, 2.696, 16.535], [0.525, 0.284, 12.511], [5.891, 4.875, 15.053], [10.385, 7.816, 17.438], [0.623, 0.699, 18.234], [6.808, 8.067, 12.954], [8.001, 7.917, 20.159], [10.056, 6.314, 18.295], [3.314, 0.469, 13.205], [9.053, 0.084, 14.542], [4.258, 4.034, 19.093], [2.443, 8.947, 16.246], [7.204, 6.33, 17.897], [10.383, 9.174, 18.624]]}, "structure_after_r2SCAN": {"cell_angstrom": [10.5, 10.5, 29.0], "elements": "Si O Si O O Si Si O Si O O O O Si O Si O O O O Si O Si O O Si Si Si O O O O Si O O Si O O O Si O O O Si O Si O O O O O O O Si Si O O O O O O O Si Si Si O Si O O Si O O Hf Hf Hf Hf Hf O O O Hf Hf O Hf Hf O O O O O O Hf O O O O O O Hf Hf O Hf O O O O O O Hf O O O Hf O Hf O Hf Hf O O O O O Hf O Hf O O O O O Hf Hf O Hf Hf O O O O O O O O Ba Al O O O Al O Al Al Al Ba O O O O O Al O O", "tags": "1111001010010000000001011110000101010010101000101011001100011111111100112221222221112211211212121111121211121212221211212212121212211221211121221111111111111111111", "positions_angstrom": [[7.01, 4.729, 9.138], [4.543, 4.176, 11.704], [0.634, 1.385, 11.434], [1.069, 1.198, 14.979], [0.617, 8.298, 5.838], [5.634, 7.336, 8.519], [3.6, 1.086, 11.815], [6.863, 6.361, 8.969], [10.364, 7.381, 11.338], [8.092, 10.269, 7.915], [0.619, 5.64, 5.974], [4.844, 7.987, 9.834], [3.835, 1.949, 5.348], [0.667, 4.243, 6.804], [4.625, 6.351, 7.693], [8.202, 0.136, 6.32], [4.425, 3.103, 7.59], [7.179, 9.641, 5.508], [0.771, 4.534, 8.403], [8.822, 2.155, 8.549], [4.677, 1.736, 8.428], [5.506, 4.37, 9.465], [8.435, 2.931, 7.182], [2.22, 8.821, 9.878], [7.214, 3.081, 12.307], [2.356, 7.776, 13.275], [4.097, 4.02, 10.141], [1.352, 7.004, 6.434], [7.817, 1.752, 6.197], [5.42, 7.312, 5.347], [9.778, 3.491, 6.482], [0.958, 7.774, 12.503], [3.579, 0.453, 5.991], [9.125, 2.44, 15.208], [2.006, 3.444, 6.372], [3.642, 8.809, 10.632], [9.753, 10.49, 5.84], [1.272, 7.04, 8.068], [3.533, 8.118, 12.141], [5.799, 8.831, 5.913], [4.005, 10.373, 10.754], [2.869, 7.014, 5.886], [2.186, 1.971, 11.542], [7.788, 0.97, 8.963], [6.238, 1.427, 8.752], [0.658, 9.84, 6.336], [8.058, 4.06, 10.196], [2.009, 0.063, 5.782], [2.912, 5.087, 9.697], [0.725, 9.852, 7.945], [7.94, 1.153, 10.579], [9.031, 6.95, 12.086], [3.978, 0.544, 7.569], [3.627, 3.347, 6.194], [10.002, 1.076, 15.3], [10.197, 8.62, 10.252], [5.976, 8.555, 7.506], [4.214, 4.76, 5.595], [7.401, 4.099, 7.705], [2.665, 6.45, 14.115], [7.117, 0.851, 16.541], [3.918, 2.386, 9.766], [5.561, 3.157, 12.551], [1.46, 5.764, 9.193], [8.305, 2.699, 11.138], [6.891, 3.861, 16.295], [0.799, 9.58, 9.532], [5.254, 3.461, 14.072], [4.566, 9.791, 5.43], [4.319, 6.324, 6.09], [0.583, 0.614, 10.008], [0.627, 6.181, 10.494], [6.852, 4.173, 22.117], [9.439, 2.42, 23.215], [4.189, 9.422, 23.208], [0.573, 4.223, 18.129], [9.442, 9.419, 23.213], [8.292, 0.673, 23.641], [5.443, 5.92, 21.632], [2.721, 5.922, 21.828], [1.605, 4.173, 22.119], [3.348, 5.771, 19.685], [9.77, 0.901, 19.418], [8.568, 2.552, 19.564], [9.438, 5.918, 23.215], [5.483, 4.175, 23.592], [2.167, 9.006, 14.447], [6.816, 2.465, 18.382], [0.233, 7.674, 23.581], [2.327, 5.512, 18.062], [2.243, 9.912, 17.586], [1.606, 7.673, 22.112], [3.868, 7.728, 16.384], [8.291, 4.173, 23.643], [6.559, 8.521, 15.686], [0.232, 4.168, 23.589], [5.066, 1.729, 12.03], [9.261, 7.827, 16.201], [2.661, 5.828, 16.075], [8.241, 9.503, 16.12], [2.646, 7.706, 19.934], [6.854, 7.667, 22.113], [1.899, 0.505, 19.95], [2.718, 2.424, 21.831], [4.349, 0.924, 19.154], [4.732, 5.24, 16.334], [1.006, 4.65, 16.158], [0.194, 2.415, 21.633], [2.946, 2.377, 19.554], [7.973, 5.918, 21.821], [4.977, 6.311, 18.773], [5.44, 2.43, 21.632], [6.856, 0.672, 22.113], [2.718, 9.423, 21.82], [8.86, 9.533, 19.76], [5.482, 0.674, 23.58], [6.225, 0.454, 18.341], [3.261, 9.551, 19.33], [8.292, 7.665, 23.641], [10.005, 0.432, 16.842], [7.968, 2.424, 21.827], [3.042, 7.676, 23.638], [7.31, 0.59, 20.045], [4.189, 2.424, 23.218], [9.692, 4.169, 19.873], [1.603, 0.672, 22.114], [9.221, 3.122, 17.711], [3.042, 0.671, 23.639], [1.487, 2.274, 18.173], [0.191, 9.424, 21.628], [5.483, 7.673, 23.584], [5.684, 7.566, 17.228], [5.972, 4.444, 18.107], [3.042, 4.176, 23.648], [4.191, 5.923, 23.217], [8.487, 5.864, 19.518], [5.441, 9.418, 21.625], [6.863, 5.852, 14.27], [9.906, 2.531, 11.534], [1.906, 4.144, 20.053], [0.198, 5.918, 21.634], [7.65, 9.397, 18.149], [0.232, 0.667, 23.587], [7.965, 9.42, 21.831], [9.355, 5.297, 14.519], [1.722, 0.162, 13.788], [7.111, 4.348, 19.943], [1.388, 7.442, 16.521], [5.033, 9.148, 18.345], [7.943, 2.479, 16.555], [0.533, 0.233, 12.533], [5.909, 4.681, 15.078], [10.43, 7.622, 17.456], [0.66, 0.484, 18.26], [6.73, 7.814, 12.925], [8.054, 7.692, 20.157], [10.106, 6.118, 18.308], [3.313, 0.412, 13.233], [9.121, -0.109, 14.575], [4.283, 3.81, 19.076], [2.467, 8.77, 16.227], [7.253, 6.094, 17.898], [10.431, 8.976, 18.633]]}, "run_times": ["melt and quench of 2 cells with the learned potential PET-MAD, 64 runs (163 atoms): 2,420 to 5,878 s each on 4 vCPUs (AMD EPYC, Intel Xeon).", "r²SCAN relaxation, 127 runs (163 atoms): 106 to 1,000 s each on 16 vCPUs (AMD EPYC, Intel Xeon).", "HSE06 single point, 4 runs (163 atoms): 404 to 1,352 s each on 16 vCPUs (AMD EPYC, Intel Xeon)."]}